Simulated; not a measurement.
{"formula": "NaLi2CoF6", "space_group": "P1", "property": "orbital make-up of the electronic states", "method": {"name": "r²SCAN+U (U = 2.3 eV on Co), with Löwdin's projections of the states", "program": "our DFT code", "known_error": "In our tests on eleven compounds of Cr to Ni, VASP's U, which acts on other orbitals than our DFT code's, gave the d states 1 to 9 points more of the valence edge, in one made the lowest empty state another band's, and moved the d states' centre up by up to 0.4 eV and the anion's p down by up to 0.6 in the five where those were compared, while another choice of orbitals often changes a share by 10 to 60% of itself."}, "notes": ["Our DFT code projects the states on free atoms' orbitals, made orthogonal by Löwdin's method, and our own script averages over energy, so counts and shares are approximate.", "A shell's centre is the mean energy of the middle 80% of its filled states, over all its element's atoms, and its marks are the means around their 10% and 90% points. Its count includes its share of the bonds, so a formally empty shell has one too.", "What a shell has below the lowest energy that is counted, as in the 2s bands of N, O and F, is left out, so its count can be short.", "Energies are from the valence-band top, and states are counted down to −12 eV. A shell may have gaps between its marks, so its centre is a mean and needn't be a level. Weight in a distant band can pull a mark far out, and the centre too.", "The U lowers the filled states of the shell that it acts on and raises the empty ones, so these figures depend on its size.", "The shares of the highest filled and the lowest empty state are means over any states that are degenerate with them. Those within 0.3 eV can differ, since a flatter band nearby can outweigh that state.", "The rest of the states lies in shells that aren't named, such as most elements' outer s, or in no orbital, as between the atoms. Most metals' empty p shells aren't projected on, so their neighbours' counts and shares take in part of that weight.", "The remaining notes are on the crystal's structure and ground state.", "In our tests on five chlorides and bromides, the gap in r²SCAN with a U was up to 1.5 eV too narrow. We have tested no fluoride, whose gap may be several eV too narrow.", "r²SCAN+U can choose the wrong magnetic order, or give one to a crystal that really has none.", "With a U, an order of the d orbitals can distort a crystal far more than it really does."], "caution": "The crystal's structure or ground state is in some doubt; see the notes after the results.", "values": {"filled_shells": {"Co 3d": {"electrons_per_atom": 6.6, "centre_eV": -4.23, "lower_mark_eV": -6.2, "upper_mark_eV": -0.3}, "F 2p": {"electrons_per_atom": 5.7, "centre_eV": -1.96, "lower_mark_eV": -3.6, "upper_mark_eV": -0.7}}, "shares_within_0.3_eV_of_the_valence_band_top_percent": {"F 2p": 64, "Co 3d": 34, "the rest": 1}, "shares_within_0.3_eV_of_the_conduction_band_bottom_percent": {"Co 3d": 89, "F 2p": 11, "the rest": 1}, "shares_of_the_highest_filled_state_percent": {"F 2p": 50, "Co 3d": 49, "the rest": 1}, "shares_of_the_lowest_empty_state_percent": {"Co 3d": 89, "F 2p": 10, "the rest": 1}}, "structure": {"cell": {"a": 5.079, "b": 5.154, "c": 5.51, "alpha": 62.84, "beta": 63.99, "gamma": 60.79}, "sites": [["Na", "1a", 0, 0, 0], ["Li", "1a", 0.2177, 0.186, 0.3775], ["Li", "1a", 0.7181, 0.7233, 0.8537], ["Co", "1a", 0.5075, 0.5097, 0.4662], ["F", "1a", 0.1205, 0.7692, 0.6705], ["F", "1a", 0.3178, 0.5557, 0.2151], ["F", "1a", 0.4302, 0.1179, 0.671], ["F", "1a", 0.5633, 0.9, 0.1956], ["F", "1a", 0.7455, 0.4436, 0.681], ["F", "1a", 0.8997, 0.3223, 0.2093]], "relaxed_in": "r²SCAN+U (U = 2.3 eV on Co)", "starting_structure": "a calculated one from the Alexandria database"}, "ground_state": {"method": "r²SCAN+U", "program": "our DFT code", "energy_above_hull_meV_per_atom": 20, "magnetic_order": "antiferromagnetic", "kind_of_order_is_decided_in_this_method": false}, "notes_on_the_results": {"notes": ["The remaining notes are on the crystal's structure and ground state.", "The crystal's relaxation began in space group R3 with 10 atoms in the primitive cell, and didn't keep that symmetry.", "The magnetic order is undecided, since the lowest states are too close to rank with confidence.", "The electrons with a U may settle in several states, and this is the lowest that a search found in this cell."]}, "run_times": {"this_property": ["Our DFT code, r²SCAN+U single point with density of states (20 atoms, 108 k-points, 1,014-point k-mesh for the density of states, spin-polarised): 4.8 min on 16 vCPUs (Intel Xeon)."]}}